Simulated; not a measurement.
{"formula": "SnSO4", "space_group": "Pnma", "property": "Bader charges", "method": {"name": "r²SCAN+rVV10, with Bader's analysis of the density", "program": "our DFT code", "known_error": "In our tests on over 100 crystals, our DFT code's and VASP's mean charges of an element differed by 0.01 e in the median, and by about 0.3 e at most, in perchlorates, where our DFT code's match a calculation with all the electrons."}, "notes": ["A Bader charge is not an oxidation state: in a salt it's usually smaller, and in an alloy it also counts how the atoms share the space.", "Our own script averages the atoms' charges, and gives any maximum of the density on a bond between two like atoms of a non-metal or metalloid to those atoms.", "The values leave out spin–orbit coupling.", "The remaining notes are on the crystal's structure and ground state.", "The gap in r²SCAN+rVV10 is typically 20 to 30% too narrow, by our tests."], "values": {"mean_charges_e": {"Sn": 1.6, "S": 4.06, "O": -1.41}, "mean_basin_volumes_Å3": {"Sn": 20.9, "S": 3.5, "O": 14.6}}, "structure": {"cell": {"a": 8.75, "b": 5.339, "c": 7.093}, "sites": [["Sn", "4c", 0.2153, 0.25, 0.2167], ["S", "4c", 0.0775, 0.25, 0.6767], ["O", "4c", 0.2014, 0.25, 0.5317], ["O", "4c", 0.4244, 0.25, 0.9036], ["O", "8d", 0.1002, 0.0229, 0.7963]], "relaxed_in": "r²SCAN+rVV10", "starting_structure": "a calculated one from the Materials Project"}, "ground_state": {"method": "r²SCAN+rVV10", "program": "our DFT code", "energy_above_hull_meV_per_atom": 54, "magnetic_order": "none"}, "notes_on_the_results": {"notes": ["The remaining notes are on the crystal's structure and ground state.", "The crystal's relaxation began in space group P2_1/c with 24 atoms in the primitive cell, and ended within 0.03 Å of the higher symmetry of space group Pnma."]}, "run_times": {"this_property": ["Our DFT code, r²SCAN+rVV10 single point with Bader charges (24 atoms, 120 k-points): 16 s on 16 vCPUs (AMD EPYC)."]}}